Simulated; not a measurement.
{"formula": "ScZr2TaC4", "space_group": "P2/m", "property": "Bader charges", "method": {"name": "r²SCAN, with Bader's analysis of the density", "program": "our DFT code", "known_error": "In our tests on over 100 crystals, our DFT code's and VASP's mean charges of an element differed by 0.01 e in the median, and by about 0.3 e at most, in perchlorates, where our DFT code's match a calculation with all the electrons."}, "notes": ["A Bader charge is not an oxidation state: in a salt it's usually smaller, and in an alloy it also counts how the atoms share the space.", "Our own script averages the atoms' charges, and gives any maximum of the density on a bond between two like atoms of a non-metal or metalloid to those atoms.", "Electrons between the atoms, as in an electride, count as an atom's unless the density has a maximum there.", "The values leave out spin–orbit coupling."], "values": {"mean_charges_e": {"Sc": 1.73, "Zr": 1.99, "Ta": 2.07, "C": -1.94}, "mean_basin_volumes_Å3": {"Sc": 8.9, "Zr": 11.3, "Ta": 11.4, "C": 14.0}}, "structure": {"cell": {"a": 5.644, "b": 3.269, "c": 5.67, "beta": 109.26}, "sites": [["Sc", "1a", 0, 0, 0], ["Zr", "1e", 0.5, 0.5, 0], ["Zr", "1g", 0.5, 0, 0.5], ["Ta", "1f", 0, 0.5, 0.5], ["C", "2m", 0.2397, 0, 0.7401], ["C", "2n", 0.2451, 0.5, 0.2579]], "relaxed_in": "r²SCAN", "starting_structure": "a calculated one from the Alexandria database"}, "ground_state": {"method": "r²SCAN", "program": "our DFT code", "energy_above_hull_meV_per_atom": 29, "magnetic_order": "none"}, "run_times": {"this_property": ["Our DFT code, r²SCAN single point with Bader charges (8 atoms, 864 k-points): 9 s on 16 vCPUs (AMD EPYC)."]}}